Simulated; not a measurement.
{"formula": "Ge2SiO6", "space_group": "C2/c", "property": "Seebeck coefficient against doping and temperature", "of": {"carriers": "electrons"}, "method": {"name": "Boltzmann equation at a constant relaxation time, on r²SCAN's bands with spin–orbit coupling", "program": "The DFT code and BoltzTraP2 26.3.1"}, "notes": ["BoltzTraP2 interpolated the bands from 120 k-points that symmetry leaves distinct, and misses further points near the edges by about 2 meV.", "Each mass is that of one parabolic band with as many electrons and the same conductivity or Seebeck coefficient.", "The values without an axis are for grains of all orientations side by side. In so low a symmetry the axes are the conductivity's principal ones, which are found anew at each doping and temperature.", "While one sign of carrier conducts, the coefficient depends on how the relaxation time changes with energy, and not on its length. The second set of values has scattering in proportion to the density of states, which in doped crystals missed measurements by more, nearly always falling short, and sometimes had the wrong sign.", "The highest power factor is sought among the dopings of 10¹⁷ to 10²¹ per cm³ that give the coefficient the carriers' own sign, and leave the Fermi level within 0.5 eV of the gap.", "Doping only moves the Fermi level in the static crystal's bands, which is crude at 10²¹ per cm³. Phonon drag and polarons are left out, and whether the crystal can be so doped or so heated isn't calculated.", "The remaining notes are on the crystal's structure and ground state.", "The crystal's structure is within 0.1 Å of space group Ibam.", "The gap in r²SCAN is typically 20 to 30% too narrow, by our tests."], "caution": "Some of these results are doubtful; see the notes after them.", "values": {"net_doping_per_cm3": [1e+18, 1e+19, 1e+20, 1e+21], "seebeck_coefficient_microvolt_per_K": {"300 K": [-404, -213, -69, null], "600 K": [-495, -299, -125, null], "900 K": [-548, -351, -167, null]}, "seebeck_coefficient_with_scattering_by_density_of_states_microvolt_per_K": {"300 K": [-354, -170, -45, null], "600 K": [-445, -252, -88, null], "900 K": [-497, -301, -123, null]}, "seebeck_coefficient_by_axis_microvolt_per_K": {"best conducting": {"300 K": [-404, -213, -69, null], "600 K": [-494, -299, -124, null], "900 K": [-548, -351, -166, null]}, "second": {"300 K": [-404, -213, -69, null], "600 K": [-494, -299, -125, null], "900 K": [-548, -351, -166, null]}, "third": {"300 K": [-404, -214, -69, null], "600 K": [-495, -300, -125, null], "900 K": [-549, -352, -168, null]}}, "conductivity_over_relaxation_time_1e18_per_ohm_m_s": {"300 K": [0.055, 0.55, 5.3, null], "600 K": [0.054, 0.54, 5.2, null], "900 K": [0.052, 0.52, 5.1, null]}, "conductivity_over_relaxation_time_by_axis_1e18_per_ohm_m_s": {"best conducting": {"300 K": [0.058, 0.58, 5.6, null], "600 K": [0.057, 0.56, 5.5, null], "900 K": [0.055, 0.55, 5.3, null]}, "second": {"300 K": [0.054, 0.54, 5.2, null], "600 K": [0.053, 0.53, 5.1, null], "900 K": [0.051, 0.51, 5.0, null]}, "third": {"300 K": [0.053, 0.53, 5.1, null], "600 K": [0.052, 0.52, 5.0, null], "900 K": [0.051, 0.51, 4.9, null]}}, "fermi_level_above_the_conduction_band_bottom_eV": {"300 K": [-0.06, 0.01, 0.15, null], "600 K": [-0.17, -0.04, 0.13, null], "900 K": [-0.3, -0.12, 0.11, null]}, "conductivity_mass_in_electron_masses": {"300 K": [0.51, 0.51, 0.53, null], "600 K": [0.52, 0.53, 0.54, null], "900 K": [0.54, 0.54, 0.56, null]}, "seebeck_mass_in_electron_masses": {"300 K": [0.5, 0.5, 0.51, null], "600 K": [0.5, 0.51, 0.51, null], "900 K": [0.51, 0.51, 0.51, null]}, "highest_power_factor_over_relaxation_time_1e10_W_per_m_K2_s": {"300 K": 2.9, "600 K": 8.1, "900 K": 14}, "doping_at_that_power_factor_per_cm3": {"300 K": 3e+19, "600 K": 9e+19, "900 K": 2e+20}, "seebeck_coefficient_at_that_power_factor_microvolt_per_K": {"300 K": -128, "600 K": -135, "900 K": -138}, "gap_of_these_bands_eV": 4.66}, "structure": {"cell": {"a": 10.689, "b": 11.198, "c": 5.162, "beta": 118.77}, "sites": [["Ge", "8f", 0.2495, 0.0839, 0.378], ["Si", "4e", 0, 0.2509, 0.25], ["O", "8f", 0.0983, 0.3329, 0.537], ["O", "8f", 0.0989, 0.169, 0.1604], ["O", "8f", 0.2485, 0.0496, 0.7076]], "relaxed_in": "r²SCAN", "starting_structure": "a calculated one from the Alexandria database"}, "ground_state": {"method": "r²SCAN", "program": "dft", "energy_above_hull_meV_per_atom": 76, "magnetic_order": "none"}, "notes_on_the_results": {"notes": ["The bands have a gap of 4.66 eV, against a gap of 4.66 eV without spin–orbit coupling.", "Within 0.3 eV of their bottom, the conduction bands have minima at Γ (one valley).", "A null Seebeck coefficient at one doping is where the Fermi level would lie over 0.5 eV beyond the gap, which wasn't calculated."], "on_the_method": {"known_error": "In our only tests with gaps over 1 eV in r²SCAN, on three oxides and TiCoSb, whose gaps reach 2.2 eV, it fell short of all 14 measured coefficients, typically by a third."}}, "run_times": {"this_property": ["r²SCAN+SOC single point with band energies, 3 runs (18 atoms, 45 k-points): from 17 s (bands at 19 k-points) to 40 s (bands at 91 k-points) on 16 vCPUs (AMD EPYC), summing to 82 s.", "BoltzTraP2, band interpolation and Boltzmann transport (18 atoms, 14 bands, 120 irreducible k-points): 7 s on 4 vCPUs (Intel Xeon).", "BoltzTraP2, band interpolation and search for valleys (18 atoms, 14 bands, 120 irreducible k-points): 2 s on 4 vCPUs (Intel Xeon).", "Together these used 22 vCPU-minutes."]}}